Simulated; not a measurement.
{"formula": "Rb2MgBr4", "space_group": "P2_1/m", "property": "spin–orbit splittings at the band edges", "method": {"name": "r²SCAN with spin–orbit coupling", "program": "dft", "known_error": "In our tests on 11 semiconductors with no atom heavier than tellurium, r²SCAN's split-off energies were typically 5% under the measured ones (in Carrier and Wei, arXiv:cond-mat/0403409), while its gaps are usually too narrow, and its spin splittings have had only one test against measurement (Sakano et al., arXiv:1205.3005)."}, "notes": ["The bands, and so the gap, were made self-consistent with spin–orbit coupling, with no atom moved.", "The crystal has an inversion, which with time reversal keeps every level twofold, so no band's spins are split.", "The remaining notes are on the crystal's structure and ground state.", "The gap of a halide in r²SCAN+rVV10 is typically 25 to 35% too narrow, by our tests."], "caution": "The crystal's structure or ground state is in some doubt; see the notes after the results.", "values": {"r²SCAN_gap_without_the_coupling_eV": 4.83, "r²SCAN_gap_with_the_coupling_eV": 4.76, "valence_top_at": "Γ", "conduction_bottom_at": "Γ", "valence_spin_splitting_meV": 0, "valence_spin_splitting_coefficient_α_eV_Å": 0, "conduction_spin_splitting_meV": 0, "conduction_spin_splitting_coefficient_α_eV_Å": 0}, "structure": {"cell": {"a": 7.266, "b": 7.51, "c": 9.684, "beta": 110.04}, "sites": [["Rb", "2e", 0.1932, 0.25, 0.0374], ["Rb", "2e", 0.2989, 0.25, 0.5837], ["Mg", "2e", 0.7919, 0.25, 0.2155], ["Br", "2e", 0.5716, 0.25, 0.3604], ["Br", "2e", 0.6221, 0.25, 0.9433], ["Br", "4f", -0.019, 0.0068, 0.722]], "relaxed_in": "r²SCAN+rVV10", "starting_structure": "a calculated one from the Alexandria database"}, "ground_state": {"method": "r²SCAN+rVV10", "program": "dft", "energy_above_hull_meV_per_atom": 23, "magnetic_order": "none"}, "notes_on_the_results": {"notes": ["Without the coupling, neither edge is a threefold level that lies clear of the other bands, so no split-off energy is given.", "The remaining notes are on the crystal's structure and ground state.", "Another structure of this formula, one built by analogy with a form of Rb₂MgCl₄, in space group I4/mmm, lies 14 meV per atom below the crystal."]}, "run_times": {"this_property": ["r²SCAN single point (14 atoms, 24 k-points): 9 s on 4 vCPUs (Intel Xeon).", "r²SCAN single point (14 atoms, 80 k-points): 8 s on 16 vCPUs (Intel Xeon).", "r²SCAN single point with band energies (14 atoms, 24 k-points, bands at 75 k-points): 15 s on 16 vCPUs (Intel Xeon).", "r²SCAN single point with band energies (14 atoms, 24 k-points, bands at 17 k-points): 11 s on 4 vCPUs (Intel Xeon).", "r²SCAN+SOC single point with band energies (14 atoms, 24 k-points, with a search for the band edges over many further k-points): 9 s on 16 vCPUs (AMD EPYC).", "Together these used 9.9 vCPU-minutes."]}}